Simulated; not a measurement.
{"formula": "In3PuCl6", "space_group": "P2_1/c", "property": "relaxed structure and formation energy", "method": {"name": "r²SCAN+U (U = 1 eV on Pu)", "program": "dft", "known_error": "On 18 oxides and halides of Np and Pu in our tests, each left out of the fit of its elements' energies, it missed measured formation enthalpies by 0.04 eV per atom on average, but, partly against estimated enthalpies, it put some halides 0.05 to 0.27 too low."}, "notes": ["A learned potential took the relaxation's first steps, and DFT finished it. No distortion of lower symmetry was looked for, except any that an order of spins or orbitals brings, so the crystal may be unstable against one.", "The values with spin–orbit coupling rest on a further run, with no atom moved and the spins started along c. All the others leave it out.", "The hull is built from a list of measured and predicted phases of these elements, in the same method. Most of those were relaxed by a learned potential and then loosely by DFT, which in a few left the potential's cell as it was.", "The energies of the metals with a U, and of O₂, F₂ and Cl₂, each have a shift that is fitted to measured formation enthalpies.", "The density takes Pu's mass number as 244.", "A label such as In1 counts that element's sites, in the structure's order.", "The formation energy is relative to tetragonal In, Pu's fitted energy and Cl₂'s fitted energy.", "Our list of phases has no other structure of this formula, so none was compared.", "The moments on plutonium are the spins alone, without the orbital moment, which opposes the spin and is usually as large or larger. The real moments on plutonium, and their order, may be quite different, or they may vanish. With five 5f electrons plutonium's real moment is about 1 μB at most, and with six it is zero, so a larger spin here doesn't mean a larger real moment.", "Plutonium has no stable isotope, so this crystal is radioactive.", "The formation energy isn't corrected for spin–orbit coupling.", "In our tests on NpO₂ and PuO₂, the gap in r²SCAN+U was 0.9 to 1.4 eV too narrow (against the measured gaps in McCleskey et al., J. Appl. Phys. 113, 013515, 2013).", "With spin–orbit coupling a gap in r²SCAN+U is usually too narrow, so it needn't be nearer the real one than the gap without.", "r²SCAN+U can choose the wrong magnetic order, or give one to a crystal that really has none."], "caution": "Some of these results are doubtful; see the notes after them.", "structure": {"cell": {"a": 7.277, "b": 8.47, "c": 12.169, "beta": 120.42}, "sites": [["In", "2a", 0, 0, 0], ["In", "4e", 0.1984, 0.0751, 0.7339], ["Pu", "2d", 0.5, 0, 0.5], ["Cl", "4e", 0.143, 0.1539, 0.4651], ["Cl", "4e", 0.253, 0.7338, 0.4146], ["Cl", "4e", 0.4178, 0.0744, 0.2611]], "relaxed_in": "r²SCAN+U (U = 1 eV on Pu)", "before_relaxation": {"source": "a calculated one from the Alexandria database", "space_group": "P2_1/c", "cell": {"a": 7.502, "b": 8.334, "c": 12.836, "beta": 122.33}, "sites": [["In", "2a", 0, 0, 0], ["In", "4e", 0.2039, 0.0692, 0.7256], ["Pu", "2d", 0.5, 0, 0.5], ["Cl", "4e", 0.1543, 0.1608, 0.4662], ["Cl", "4e", 0.248, 0.735, 0.4174], ["Cl", "4e", 0.4061, 0.0708, 0.2682]]}}, "values": {"formation_energy_eV_per_atom": -1.539, "energy_above_hull_meV_per_atom": 37, "band_gap_eV": 1.91, "gap_is_direct": false, "least_direct_gap_eV": 1.94, "density_g_per_cm3": 4.11, "volume_Å3_per_atom": 32.34, "magnetic_order": "ferromagnetic", "kind_of_order_is_decided_in_this_method": false, "net_moment_μB_per_formula_unit": 5.0, "band_gap_with_spin_orbit_eV": 1.78, "dimensions_of_bonding": 3, "is_polar": false, "nearest_neighbours_Å": {"Pu–Cl": 2.73, "In–Cl": 3.04}, "neighbours": {"In1": "6 Cl (2 at 3.16 and 4 at 3.21 Å) [InCl₆ octahedron, angles 75 to 105°]", "In2": "6 Cl at 3.04 to 3.31 Å [1 more Cl at 3.81 Å]", "Pu": "6 Cl (2 at 2.73 and 4 at 2.74 Å) [PuCl₆ octahedron, angles 87 to 93°]", "Cl1": "1 Pu at 2.74 Å and 3 In (1 at 3.12, 1 at 3.16 and 1 at 3.21 Å)", "Cl2": "1 Pu at 2.74 Å and 3 In (1 at 3.21, 1 at 3.27 and 1 at 3.31 Å)", "Cl3": "1 Pu at 2.73 Å and 3 In (1 at 3.04, 1 at 3.16 and 1 at 3.31 Å)"}, "lowest_mixture_of_other_formulas": [{"formula": "In2PuCl5", "space_group": "Pnma", "share_of_atoms": 0.8, "formation_energy_eV_per_atom": -1.728, "structure_is_from": "Alexandria"}, {"formula": "InCl", "space_group": "P2_13", "share_of_atoms": 0.2, "formation_energy_eV_per_atom": -0.968, "structure_is_from": "the Materials Project"}], "energy_above_that_mixture_meV_per_atom": 37}, "notes_on_the_results": {"notes": ["Through its 6 Cl, In1 shares faces with 2 In, and corners with 6 In (In–Cl–In 80 to 119°) and 6 Pu. Through its 6 Cl, In2 shares a face with 1 In, edges with 1 In and 2 Pu, and corners with 7 In (In–Cl–In 80 to 140°) and 2 Pu. Through its 6 Cl, Pu shares edges with 4 In, and corners with 10 In.", "The magnetic order is undecided, since the lowest states are too close to rank with confidence. The spins lie 7.3 Å or more apart and hardly couple, so they would be paramagnetic at all but the lowest temperatures.", "Occupations of the f shells' natural orbitals, out of 1 for each spin, with U = 1 eV on Pu: Pu, majority 1.00, 0.99 × 4, 0.07 × 2 and minority 0.04 × 2, 0.03, 0.02, 0.01 × 2, 0.00. These 5f orbitals are found without spin–orbit coupling, which would mix them, so the real states are combinations of them.", "The electrons with a U may settle in several states, and this is the lowest that a search found in this cell.", "The band gap is indirect, from Γ to the zone-boundary point k = (0.5, 0.5, −0.5). Both edges of the gap belong to the majority spin. The least direct gap within one spin lies at Γ. Here k is in the reciprocal axes of the conventional cell."]}, "run_times": {"relaxation_and_ground_state": ["The learned potential PET-OMat, first guess at the structure, which DFT may not use (20 atoms): 12 s on 4 vCPUs (AMD EPYC).", "r²SCAN+U single point, 8 runs (20 atoms, spin-polarised): from 55 s (12 k-points, light settings) to 3.5 min (18 k-points) on 4 vCPUs (Intel Xeon), summing to 17 min.", "r²SCAN+U single point, 5 runs (spin-polarised, light settings): from 29 s (40 atoms, 9 k-points) to 91 s (40 atoms, 8 k-points) on 16 vCPUs, summing to 4.7 min.", "r²SCAN+U search for the lowest filling of the orbitals, 2 runs (20 atoms, 4 k-points, spin-polarised, light settings): 77 s to 1.9 min each on 4 vCPUs (Intel Xeon).", "r²SCAN+U relaxation, 3 runs (20 atoms, spin-polarised): from 4.7 min (60 k-points, 2 steps) to 8.1 min (18 k-points, 14 steps) on 16 vCPUs (Intel Xeon), summing to 18 min.", "r²SCAN+U single point with band energies, 3 runs (20 atoms, spin-polarised): from 44 s (12 k-points, bands at 18 k-points) to 2.7 min (60 k-points, bands at 70 k-points) on 16 vCPUs (Intel Xeon), summing to 5.4 min.", "r²SCAN+U+SOC single point with band energies (20 atoms, 12 k-points, bands at 18 k-points): 3.5 min on 16 vCPUs (AMD EPYC).", "r²SCAN+U+SOC single point with band energies (20 atoms, 12 k-points, with a search for the band edges over many further k-points): 29 min on 32 vCPUs (Intel Xeon).", "Together these used 25 vCPU-hours."]}}